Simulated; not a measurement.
{"formula": "V6PtSn", "space_group": "Pm-3", "property": "plasma frequency and Fermi velocity", "method": {"name": "r²SCAN", "program": "The DFT code and BoltzTraP2 26.3.1", "known_error": "In our tests on 28 metals, its plasma frequencies missed the measured ones by 13% in the median and were mostly too high, most of all in the magnets Fe and FeSn, at 1.7 and 2.6 times the measured."}, "notes": ["BoltzTraP2 interpolated the bands from 892 irreducible k-points. The sums over the Fermi surface are at 300 K, without spin–orbit coupling, averaged over magnetic domains. The plasma frequency is Drude's, unscreened. All electrons are taken to have one mean free path λ, which isn't calculated. Correlations that make electrons heavier are left out.", "These are the figures of the magnetic order that is given, and can change much with that order."], "caution": "The crystal's structure or ground state is in some doubt; see the notes after the results.", "structure": {"cell": {"a": 4.888}, "sites": [["V", "6f", 0.2411, 0, 0.5], ["Pt", "1a", 0, 0, 0], ["Sn", "1b", 0.5, 0.5, 0.5]], "relaxed_in": "r²SCAN", "starting_structure": "a calculated one from the Open Quantum Materials Database"}, "values": {"plasma_frequency_eV": 1.64, "rms_fermi_velocity_1e5_m_per_s": 1.25, "resistivity_times_mean_free_path_1e-16_ohm_m2": 25.7}, "ground_state": {"method": "r²SCAN", "program": "dft", "energy_above_hull_meV_per_atom": 65, "magnetic_order": "antiferromagnetic"}, "notes_on_the_results": {"notes": ["On their own k-mesh, these sums have 0.96 states per eV and atom at the Fermi level.", "The remaining notes are on the crystal's structure and ground state.", "DFT often gives a metal weak moments that the real one lacks, so this one's may not be real.", "In its magnetic order, a distortion strains the crystal by up to 0.8% and shifts atoms by up to 0.02 Å, which is averaged out in the structure that is given."]}, "run_times": {"this_property": ["r²SCAN single point with band energies, 6 runs (8 atoms, 686 k-points, spin-polarised): from 21 s (bands at 120 k-points) to 47 s (bands at 320 k-points) on 16 vCPUs (AMD EPYC), summing to 3.5 min.", "BoltzTraP2, band interpolation and Boltzmann transport, 3 runs (8 atoms, 12 bands): from 6 s (120 irreducible k-points) to 7 s (892 irreducible k-points) on 4 vCPUs (AMD EPYC), summing to 19 s.", "Together these used 58 vCPU-minutes."]}}